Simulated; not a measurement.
{"formula": "TlMnAuS2", "space_group": "Cmme", "property": "relaxed structure and formation energy", "method": {"name": "r²SCAN", "program": "our DFT code", "known_error": "On compounds other than oxides and halides in our tests, it missed measured formation enthalpies by 0.06 eV per atom and volumes by 1.6% on average. Its competing phases and elements may have used any of our builds. Put on one zero, their energies agreed within 0.13 meV per atom in nine of ten, but about one magnetic run in fifty ended in another state."}, "notes": ["A learned potential took the relaxation's first steps, and DFT finished it. No distortion of lower symmetry was looked for, except any that an order of spins or orbitals brings, so the crystal may be unstable against one.", "The values with spin–orbit coupling rest on a further run, with no atom moved and the spins started along c. All the others leave it out. In our tests on six compounds, our DFT code and VASP differed by 0.01 eV per atom on average in the coupling's effect on the formation energy.", "The hull is built from a list of measured and predicted phases of these elements, in the same method. Most of those were relaxed by a learned potential and then loosely by DFT, which in a few left the potential's cell as it was.", "In our tests the cohesive energies of 22 transition metals missed by 0.4 eV per atom on average, and a compound carries its elements' errors in proportion.", "Without spin–orbit coupling, which lowers free atoms of Tl, Pb, Bi and Po, the cohesive energy is too high.", "Our list of phases has no other structure of this formula, so none was compared.", "Its gap is called direct or indirect in the zone of the magnetic cell, which is twice as large as the crystal's primitive cell and folds its bands.", "With spin–orbit coupling a gap in r²SCAN is usually too narrow, so it needn't be nearer the real one than the gap without.", "r²SCAN can choose the wrong magnetic order, or give one to a crystal that really has none."], "caution": "Some of these results are doubtful; see the notes after them.", "structure": {"cell": {"a": 5.988, "b": 13.117, "c": 5.953}, "sites": [["Tl", "4g", 0, 0.25, 0.2704], ["Mn", "4a", 0.25, 0, 0], ["Au", "4d", 0, 0, 0.5], ["S", "8m", 0, 0.113, 0.8029]], "relaxed_in": "r²SCAN", "before_relaxation": {"source": "a calculated one from the Alexandria database", "space_group": "Cmme", "cell": {"a": 6.266, "b": 13.396, "c": 5.759}, "sites": [["Tl", "4g", 0, 0.25, 0.283], ["Mn", "4a", 0.25, 0, 0], ["Au", "4d", 0, 0, 0.5], ["S", "8m", 0, 0.1143, 0.8087]]}}, "values": {"formation_energy_eV_per_atom": -0.631, "energy_above_hull_meV_per_atom": 22, "cohesive_energy_eV_per_atom": 3.56, "band_gap_eV": 1.1, "gap_is_direct": false, "least_direct_gap_eV": 1.15, "density_g_per_cm3": 7.39, "volume_Å3_per_atom": 23.38, "magnetic_order": "antiferromagnetic", "kind_of_order_is_decided_in_this_method": true, "net_moment_μB_per_formula_unit": 0.0, "formation_energy_with_spin_orbit_eV_per_atom": -0.593, "band_gap_with_spin_orbit_eV": 0.8, "dimensions_of_bonding": 3, "is_polar": false, "nearest_neighbours_Å": {"Au–S": 2.33, "Mn–S": 2.41, "Tl–S": 3.31}, "neighbours": {"Tl": "8 S (2 at 3.31, 4 at 3.52 and 2 at 3.64 Å) and 2 Au at 3.55 Å [distorted TlS₈ cube]", "Mn": "4 S at 2.41 Å and 2 Mn at 2.99 Å [MnS₄ tetrahedron, angles 103 to 122°]", "Au": "2 S at 2.33 Å (180° apart), 2 Au at 2.99 Å, 4 Mn at 3.33 Å and 2 Tl at 3.55 Å", "S": "1 Au at 2.33 Å, 2 Mn at 2.41 Å and 4 Tl (1 at 3.31, 2 at 3.52 and 1 at 3.64 Å)"}, "shortest_distances_of_other_pairs_Å": {"Tl–Mn": 3.95}, "lowest_mixture_of_other_formulas": [{"formula": "Tl2Au4S3", "space_group": "Pmmn", "share_of_atoms": 0.45, "formation_energy_eV_per_atom": -0.31, "structure_is_from": "the Materials Project"}, {"formula": "MnS", "space_group": "F-43m", "share_of_atoms": 0.4, "formation_energy_eV_per_atom": -1.12, "structure_is_from": "the Materials Project"}, {"formula": "Tl2S", "space_group": "P3", "share_of_atoms": 0.15, "formation_energy_eV_per_atom": -0.436, "structure_is_from": "the Materials Project"}], "energy_above_that_mixture_meV_per_atom": 22}, "notes_on_the_results": {"notes": ["Through its 8 S, Tl shares faces with 4 Tl, edges with 4 Tl and 4 Mn, and corners with 8 Mn. Through its 4 S, Mn shares edges with 4 Tl and 2 Mn, and corners with 8 Tl. That count leaves out Au.", "The formation energy is relative to hcp Tl, antiferromagnetic δ-Mn (lower in r²SCAN than its usual form), fcc Au and orthorhombic S₈.", "The MnS in the mixture lies 45 meV per atom below its usual form, which is in space group Fm-3m (COD 9008675).", "Without a U, the gap in r²SCAN of a compound with moments on an open d shell can be several times too narrow."]}, "run_times": {"relaxation_and_ground_state": ["The learned potential PET-OMat, first guess at the structure, which DFT may not use (10 atoms): 7 s on 4 vCPUs (Intel Xeon).", "Our DFT code, r²SCAN single point, 15 runs (spin-polarised): from 14 s (10 atoms, 48 k-points) to 42 s (10 atoms, 192 k-points) on 4 vCPUs (Intel Xeon), summing to 6.7 min.", "Our DFT code, r²SCAN single point, 7 runs (20 atoms, spin-polarised, light settings): from 16 s (24 k-points) to 25 s (96 k-points) on 16 vCPUs (Intel Xeon), summing to 2.4 min.", "Our DFT code, r²SCAN relaxation, 6 runs (spin-polarised): from 8 s (10 atoms, 160 k-points, 2 steps) to 41 s (20 atoms, 24 k-points, 8 steps) on 16 vCPUs (Intel Xeon), summing to 2.2 min.", "Our DFT code, r²SCAN single point with band energies, 4 runs (20 atoms, spin-polarised): from 28 s (96 k-points, bands at 10 k-points) to 54 s (96 k-points, bands at 45 k-points) on 16 vCPUs (Intel Xeon), summing to 2.7 min.", "Our DFT code, r²SCAN+SOC single point with band energies, 2 runs (20 atoms, 24 k-points): 38 s (with a search for the band edges over many further k-points) and 58 s (bands at 12 k-points) on 16 vCPUs (Intel Xeon).", "Together these used 2.8 vCPU-hours."]}}